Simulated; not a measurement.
{"formula": "Bi2O3", "space_group": "P2_1/c", "property": "relaxed structure and ground state", "method": {"name": "revPBE", "program": "dft", "in_general": "The crystal is relaxed with density functional theory in a plane-wave PAW code, using revPBE, a GGA functional, with spin. DFT starts from a learned potential's guess (PET-MAD or PET-OMat) where that lies near the starting structure, and from the starting structure too where the guess goes far. A few collinear magnetic orders are tried wherever a moment survives, and the relaxation keeps the starting symmetry unless such an order lowers it. All this is at 0 K, for perfectly ordered crystals, without zero-point energy, spin–orbit coupling, a Hubbard U or long-range dispersion forces.", "caveats": ["Spin–orbit coupling, which is left out, may narrow this gap. In our tests on 266 insulators with bismuth, pooled over methods from PBE and r²SCAN to hybrids and G₀W₀, it took 0.45 eV off the gap in the median, and up to 1.7."]}, "values": {"volume_Å3_per_atom": 18.3, "density_g_per_cm3": 8.46, "formation_energy_eV_per_atom": -1.067, "band_gap_eV": 2.47, "least_direct_gap_eV": 2.62, "magnetic_order": "none"}, "structure": {"cell": {"a": 5.967, "b": 8.675, "c": 7.68, "beta": 112.99}, "sites": [["Bi", "4e", 0.026, 0.1739, 0.3621], ["Bi", "4e", 0.4571, 0.5329, 0.7221], ["O", "4e", 0.2334, 0.5276, 0.9909], ["O", "4e", 0.2673, 0.5515, 0.3727], ["O", "4e", 0.2743, 0.1908, 0.2073]], "relaxed_in": "revPBE", "starting_structure": "a measured one from the Crystallography Open Database", "before_relaxation": {"space_group": "P2_1/c", "cell": {"a": 5.844, "b": 8.157, "c": 7.503, "beta": 112.97}, "sites": [["Bi", "4e", 0.0227, 0.1837, 0.3615], ["Bi", "4e", 0.4599, 0.5426, 0.7238], ["O", "4e", 0.232, 0.5283, 0.9894], ["O", "4e", 0.2649, 0.5477, 0.3728], ["O", "4e", 0.2771, 0.1957, 0.2074]]}}, "measured": ["Measured at an unlisted temperature: a = 5.844 Å, b = 8.157 Å, c = 7.503 Å and β = 112.97° (Ivanov et al., Powder Diffraction 16, 227, 2001; COD 1526458). The relaxed volume is 11.1% larger. In the measured cell, the relaxed fractional coordinates put every atom within 0.09 Å of its measured place."], "notes_on_the_results": {"notes": ["Relaxed Bi₂O₃: space group P2_1/c, 20 atoms in the primitive cell, 18.30 Å³ per atom, 8.46 g/cm³", "Neighbours: Bi1 has 5 O (3 at 2.15 to 2.24 and 2 at 2.58 to 2.74 Å). Bi2 has 6 O (4 at 2.17 to 2.48 and 2 at 2.82 to 2.86 Å). O1 has 4 Bi at 2.15 to 2.86 Å. O2 has 3 Bi (1 at 2.17, 1 at 2.23 and 1 at 2.48 Å). O3 has 4 Bi (2 at 2.21 to 2.24 and 2 at 2.74 to 2.82 Å, the nearest two 109° apart). The shortest Bi–Bi distance is 3.61 Å.", "The strongest bonds, judged by their lengths, form layers, and the shortest contact between those is Bi–O at 2.74 Å.", "Formation energy: −1.067 eV per atom, from rhombohedral Bi (space group R-3m) and O₂ molecules.", "Magnetism: no moments survive from a start with parallel spins.", "Band gap (revPBE): 2.47 eV, indirect, from a point near k = (0.14, 0, −0.54) to Γ. The least direct gap is 2.62 eV, at a point near k = (0.33, 0, 0.18). Spin–orbit coupling, which is left out, may narrow this gap. In our tests on 266 insulators with bismuth, pooled over methods from PBE and r²SCAN to hybrids and G₀W₀, it took 0.45 eV off the gap in the median, and up to 1.7. Here k is in the reciprocal axes of the conventional cell."]}, "run_times": {"this_calculation": ["revPBE single point (20 atoms, 36 k-points, spin-polarised): 53 s on 4 vCPUs (Intel Xeon).", "revPBE relaxation, 2 runs (20 atoms): 11 s (120 k-points, 2 steps) and 22 s (36 k-points, 12 steps) on 16 vCPUs (AMD EPYC).", "revPBE relaxation (20 atoms, 24 k-points, 4 steps): 21 s on 4 vCPUs (AMD EPYC).", "revPBE single point with band energies (20 atoms, 24 k-points, bands at 77 k-points): 10 s on 16 vCPUs (AMD EPYC).", "revPBE single point with band energies, 2 runs (20 atoms, 24 k-points): 8 s (bands at 10 k-points) and 12 s (bands at 25 k-points) on 4 vCPUs (AMD EPYC).", "Together these used 18 vCPU-minutes."]}}